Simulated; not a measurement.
{"formula": "Ti6CoGe2", "space_group": "P-62m", "property": "altermagnetism and spin splitting", "method": {"name": "r²SCAN", "program": "dft", "known_error": "Its classing of a given order agreed with a second analysis for all 137 antiferromagnets in our tests, so it is as sure as the calculated order and structure."}, "notes": ["The remaining notes are on the crystal's structure and ground state.", "r²SCAN puts the magnetic metals Cr, Fe and Co too low in energy beside many of their compounds, so one that has been made can seem unstable, most of all where that element is among its competing phases."], "caution": "The crystal's structure or ground state is in some doubt; see the notes after the results.", "values": {"is_altermagnet": false, "largest_spin_moment_within_a_sphere_μB": 0.48}, "structure": {"cell": {"a": 7.142, "c": 3.185}, "sites": [["Ti", "3f", 0.4028, 0, 0], ["Ti", "3g", 0.7499, 0, 0.5], ["Co", "1a", 0, 0, 0], ["Ge", "2d", "1/3", "2/3", 0.5]], "relaxed_in": "r²SCAN", "starting_structure": "a guess, made by putting other elements into a known structure and scaling its cell"}, "ground_state": {"method": "r²SCAN", "program": "dft", "energy_above_hull_meV_per_atom": 23, "magnetic_order": "antiferromagnetic"}, "notes_on_the_results": {"notes": ["In the calculated order, spins are opposed in all of the Ti1–Ti1 pairs at 3.18 Å and in 2/3 at 3.77 Å. An element's sites are numbered as they come in the structure. The real crystal's pattern can be another.", "It isn't an altermagnet, since a translation takes one spin's atoms to the other's, which makes the two spins' bands the same at every k-point. None of the orders that were searched is one.", "The remaining notes are on the crystal's structure and ground state.", "DFT often gives a metal weak moments that the real one lacks, so this one's may not be real."]}}